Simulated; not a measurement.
{"formula": "SrLaMo2O8", "space_group": "I-4", "property": "lattice thermal conductivity", "of": {"temperature_K": 600}, "method": {"name": "the phonons' Boltzmann equation with three-phonon, four-phonon and isotope scattering but none by spins, and wave-like tunnelling between branches, on forces from r²SCAN+U", "program": "The DFT code, phono3py 4.13 and FourPhonon 1.3, with our own scripts for the force constants", "known_error": "In our test of r²SCAN near 300 K on 7 crystals with such strongly damped phonons, it was typically a factor of 1.4 from the measured value, and mostly too low. None of those was a metal or a magnet, or held hydrogen."}, "notes": ["The crystal is taken as perfectly ordered, and any mixing of its elements on one kind of site, as in a solid solution, would usually lower the conductivity, and greatly if their masses differ widely.", "The conductivity is a mean over directions, for the perfect lattice as it is at 0 K, whether or not that survives to this temperature.", "The force constants were fitted to the forces in 54 randomly displaced supercells, with Born charges found by perturbation theory with PBEsol+U, on the crystal as relaxed in that, with a U of 4.38 eV on Mo.", "The strongest bonds set the cubic forces' share, which says little of a loosely held atom.", "The carriers' medians are weighted by the heat that each mode carries, and that of the free path needn't be the product of the other two. These medians follow whichever modes still carry the heat, so more scattering can raise them.", "Branches are counted from the lowest at each wavevector.", "The phonons' mesh has 810 wavevectors, and a listed mode's share of the heat is that of all its equivalent wavevectors together. The modes nearest Γ also stand for the longer waves that the mesh misses, so their shares, and those of the lowest frequencies, depend on the mesh.", "Tunnelling between branches is in the conductivity, and is left out of the shares of the heat and of the medians.", "An element's sites are numbered in the order in which the structure lists them.", "The heat capacity and the diffusivity too are the vibrations' alone.", "Wavevectors q are in the reciprocal axes of the conventional cell.", "The remaining notes are on the crystal's structure and ground state.", "The gap in r²SCAN+U may be too narrow, but a U on Mo or W can also open a gap in a crystal that is really a metal.", "r²SCAN+U can choose the wrong magnetic order, or give one to a crystal that really has none.", "A U can give moments to a compound with one d electron that really has none, as it does the metal SrVO₃, and VO₂, whose ions really pair."], "caution": "Some of these results are doubtful; see the notes after them.", "values": {"conductivity_W_per_m_K": 1.8, "conductivity_by_axis_W_per_m_K": {"a": 1.9, "b": 1.9, "c": 1.6}, "isotopically_pure_conductivity_W_per_m_K": 1.8, "conductivity_in_100_nm_grains_W_per_m_K": 1.6, "conductivity_by_axis_within_one_100_nm_grain_W_per_m_K": {"a": 1.7, "b": 1.7, "c": 1.5}, "frequency_below_which_heat_is_carried_in_100_nm_grains_cm-1": {"50%": 58, "90%": 218}, "percent_of_heat_by_the_lowest_three_branches_in_100_nm_grains": 71, "lattice_thermal_diffusivity_mm2_per_s": 0.68, "isochoric_heat_capacity_MJ_per_m3_K": 2.66, "heat_carriers": {"median_free_path_nm": 10, "median_speed_km_per_s": 2.6, "median_lifetime_ps": 3.0, "percent_of_heat_capacity_that_carries_half_the_heat": 0.74}, "frequency_below_which_heat_is_carried_cm-1": {"50%": 53, "90%": 182}, "percent_of_heat_by_frequency_cm-1": {"0 to 50": 48, "50 to 100": 30, "100 to 150": 10, "150 to 200": 3, "200 to 250": 3, "250 to 300": 2, "over 300": 5}, "percent_of_heat_by_branch": {"1": 25, "2": 28, "3": 23, "4": 2, "5": 2, "6": 2, "7 to 36": 18}, "modes_that_carry_the_most_heat": [{"branch": 3, "at": "q = (1/9, 0, 0)", "equivalent_wavevectors": 4, "frequency_cm-1": 38, "speed_km_per_s": 5.6, "lifetime_ps": 8.4, "percent_of_heat": 4.8}, {"branch": 2, "at": "q = (1/9, 0, 0)", "equivalent_wavevectors": 4, "frequency_cm-1": 20, "speed_km_per_s": 4.0, "lifetime_ps": 17, "percent_of_heat": 4.8}, {"branch": 3, "at": "q = (1/9, 0, 1/5)", "equivalent_wavevectors": 8, "frequency_cm-1": 44, "speed_km_per_s": 5.0, "lifetime_ps": 5.4, "percent_of_heat": 3.8}, {"branch": 1, "at": "q = (1/9, 1/9, 0)", "equivalent_wavevectors": 4, "frequency_cm-1": 22, "speed_km_per_s": 3.7, "lifetime_ps": 15, "percent_of_heat": 3.0}, {"branch": 1, "at": "q = (1/9, 0, 1/5)", "equivalent_wavevectors": 8, "frequency_cm-1": 23, "speed_km_per_s": 2.8, "lifetime_ps": 13, "percent_of_heat": 2.9}, {"branch": 2, "at": "q = (1/9, 0, 1/5)", "equivalent_wavevectors": 8, "frequency_cm-1": 27, "speed_km_per_s": 3.0, "lifetime_ps": 11, "percent_of_heat": 2.8}, {"branch": 3, "at": "q = (0, 0, 1/5)", "equivalent_wavevectors": 2, "frequency_cm-1": 27, "speed_km_per_s": 4.8, "lifetime_ps": 17, "percent_of_heat": 2.6}, {"branch": 1, "at": "q = (1/9, 0, 0)", "equivalent_wavevectors": 4, "frequency_cm-1": 17, "speed_km_per_s": 2.6, "lifetime_ps": 17, "percent_of_heat": 2.0}], "heat_capacity_weighted_anharmonic_linewidth_percent_of_frequency": 5.0, "cubic_forces_at_classical_thermal_displacements_percent_of_harmonic": 22, "four_phonon_percent_of_heat_carrying_phonons_scattering": 8, "tunnelling_percent_of_conductivity": 27}, "structure": {"cell": {"a": 5.398, "c": 11.857}, "sites": [["Sr", "2a", 0, 0, 0], ["La", "2c", 0, 0.5, 0.25], ["Mo", "2b", 0, 0, 0.5], ["Mo", "2d", 0, 0.5, 0.75], ["O", "8g", 0.1452, 0.2345, 0.4184], ["O", "8g", 0.1585, 0.7513, 0.8269]], "relaxed_in": "r²SCAN+U (U = 2.7 eV on Mo)", "starting_structure": "a calculated one from the Alexandria database"}, "ground_state": {"method": "r²SCAN+U", "program": "dft", "energy_above_hull_meV_per_atom": 30, "magnetic_order": "antiferromagnetic"}, "notes_on_the_results": {"notes": ["Those differ slightly, which adds to the error of any difference between the runs, and can by itself fail a check.", "The forces are those of the antiferromagnetic state that was calculated, at 0 K. Its spins or orbitals then have less symmetry than the crystal, so the fit averages the force constants over their domains, and misses the harmonic forces by 1.9%. Heat that the spins carry is left out, and so is their scattering of phonons. That scattering would lower the lattice's part, above all where the spins are disordered. In our test at 300 K, MnF₂, MnO and MnTe, and NiO and Fe₂O₃ with a U, came out at 0.7 to 1.4 times their measured conductivities, but Cr₂O₃ at 3.4 times.", "The conductivity would be 7% higher without four-phonon scattering, and unchanged in the relaxation-time approximation.", "Our own correction for the longest sound waves, which phono3py's mesh samples poorly, gives 10% of the conductivity.", "The grains' walls are taken to scatter every phonon. The conductivity in grains includes 0.50 W/(m K) of tunnelling, which was calculated again with the walls' scattering added to the modes' widths. The values by axis within one grain include tunnelling.", "Tunnelling isn't calculated again for the mean values without four-phonon scattering and with one isotope of each element, but is held at 0.50 W/(m K).", "By the fitted force constants, the lowest optical mode at Γ is 88 cm⁻¹, moving the atoms mostly along c, with 68% of its kinetic energy on Mo (42% on Mo2 and 26% on Mo1) and 18% on O (10% on O1); and the lowest mode of the waves that double the cell, at q = (1/2, 0, 1/2), is 56 cm⁻¹, with 44% of its kinetic energy on Mo (26% on Mo2 and 18% on Mo1), 24% on O (14% on O1 and 10% on O2), 21% on La and 11% on Sr. A mode can be low because its atoms are heavy, so these shares needn't show which atom is held most loosely.", "At 600 K its phonons are strongly damped. Heat then also shifts their frequencies, which is left out, and can change the value by a third or more.", "A separate calculation of its harmonic spectrum, by frozen waves, found no imaginary mode at its own wavevectors."]}, "run_times": {"this_property": ["Drawing of randomly displaced supercells: 2 s on 4 vCPUs (AMD EPYC).", "r²SCAN+U single point, 49 runs (spin-polarised): from 36 s (72 atoms, 2×2×2 k-mesh) to 12 min (120 atoms, 4 k-points) on 16 vCPUs (AMD EPYC), summing to 1.7 h.", "r²SCAN+U single point, 12 runs (spin-polarised): from 4.4 min (96 atoms, 6 k-points) to 16 min (120 atoms, 2×2×2 k-mesh) on 16 vCPUs (AMD EPYC), summing to 1.7 h.", "r²SCAN+U single point (96 atoms, 6 k-points, spin-polarised): 20 min on 32 vCPUs (Intel Xeon).", "PBEsol+U single point, 4 runs (24 atoms, spin-polarised): from 16 s (18 k-points, light settings) to 49 s (30 k-points) on 4 vCPUs (AMD EPYC), summing to 1.8 min.", "PBEsol+U single point (24 atoms, 126 k-points, spin-polarised): 50 s on 16 vCPUs (AMD EPYC).", "PBEsol+U search for the lowest filling of the orbitals, 2 runs (24 atoms, spin-polarised, light settings): 14 s (12 k-points) and 2.4 min (8 k-points) on 4 vCPUs (AMD EPYC).", "PBEsol+U relaxation (24 atoms, 30 k-points, spin-polarised, 8 steps): 29 s on 16 vCPUs (AMD EPYC).", "PBEsol+U single point with band energies, 2 runs (24 atoms, 126 k-points, spin-polarised): 39 s (bands at 29 k-points) and 71 s (bands at 115 k-points) on 16 vCPUs (AMD EPYC).", "PBEsol+U DFPT permittivity and Born charges with their ground state (24 atoms, 80 k-points, further k-points of its own for the field's response, spin-polarised): 2.4 min on 16 vCPUs (AMD EPYC).", "phono3py and FourPhonon, phonon Boltzmann transport with three-phonon scattering and randomly sampled four-phonon processes, after a fit of force constants to given forces (12 atoms, 810 three-phonon q-points): 3.4 min on 16 vCPUs (AMD EPYC).", "Together these used 68 vCPU-hours."]}}